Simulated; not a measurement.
{"formula": "Y3AsTe2", "space_group": "P-3m1", "property": "relaxed structure and formation energy", "method": {"name": "r²SCAN+rVV10", "program": "dft"}, "notes": ["A learned potential took the relaxation's first steps, and DFT finished it. No distortion of lower symmetry was looked for, except any that an order of spins or orbitals brings, so the crystal may be unstable against one.", "The values with spin–orbit coupling rest on a further run, with no atom moved. All the others leave it out.", "The hull is built from a list of measured and predicted phases of these elements, in the same method. Most of those were relaxed by a learned potential and then loosely by DFT, which in a few left the potential's cell as it was.", "In our tests the cohesive energies of 22 transition metals missed by 0.4 eV per atom on average, and a compound carries its elements' errors in proportion.", "The states at the Fermi level are averaged over about 0.1 eV.", "A label such as Y1 counts that element's sites, in the structure's order.", "The formation energy is relative to hcp Y (ferromagnetic in r²SCAN+rVV10, unlike the real metal; the moments lower that metal by about 40 meV per Y atom), grey As and trigonal Te."], "caution": "Some of these results are doubtful; see the notes after them.", "values": {"formation_energy_eV_per_atom": -1.688, "energy_above_hull_meV_per_atom": 30, "cohesive_energy_eV_per_atom": 5.2, "band_gap_eV": 0.0, "states_at_fermi_level_per_eV_per_atom": 0.43, "unenhanced_sommerfeld_coefficient_mJ_per_K2_per_mol_of_atoms": 1.0, "density_g_per_cm3": 6.03, "volume_Å3_per_atom": 27.41, "magnetic_order": "none", "formation_energy_with_spin_orbit_eV_per_atom": -1.682, "band_gap_with_spin_orbit_eV": 0.0, "states_at_fermi_level_with_spin_orbit_per_eV_per_atom": 0.43, "dimensions_of_bonding": 3, "is_polar": false, "nearest_neighbours_Å": {"Y–As": 2.87, "Y–Te": 3.06}, "neighbours": {"Y1": "6 Te at 3.06 Å [YTe₆ octahedron]", "Y2": "3 As at 2.87 Å and 3 Te at 3.13 Å [YAs₃Te₃ octahedron, angles 85 to 95°]", "As": "6 Y at 2.87 Å", "Te": "6 Y (3 at 3.06 and 3 at 3.13 Å)"}, "shortest_distances_of_other_pairs_Å": {"Y–Y": 3.87}, "lowest_mixture_of_other_formulas": [{"formula": "Y2AsTe", "space_group": "P6_3/mmc", "share_of_atoms": 0.667, "formation_energy_eV_per_atom": -1.787, "structure_is_by_analogy": true}, {"formula": "YTe", "space_group": "P6_3/mmc", "share_of_atoms": 0.333, "formation_energy_eV_per_atom": -1.578, "structure_is_by_analogy": true}], "energy_above_that_mixture_meV_per_atom": 30}, "structure": {"cell": {"a": 4.233, "c": 10.598}, "sites": [["Y", "1a", 0, 0, 0], ["Y", "2d", "1/3", "2/3", 0.3584], ["As", "1b", 0, 0, 0.5], ["Te", "2d", "1/3", "2/3", 0.8262]], "relaxed_in": "r²SCAN+rVV10", "before_relaxation": {"source": "a calculated one from the Open Quantum Materials Database", "space_group": "P-3m1", "cell": {"a": 4.255, "c": 10.641}, "sites": [["Y", "1a", 0, 0, 0], ["Y", "2d", "1/3", "2/3", 0.3589], ["As", "1b", 0, 0, 0.5], ["Te", "2d", "1/3", "2/3", 0.8259]]}}, "notes_on_the_results": {"notes": ["Through its 6 Te, Y1 shares edges with 12 Y, and corners with 6 Y (Y–Te–Y 178°). Through its 3 As and 3 Te, Y2 shares edges with 12 Y, and corners with 6 Y (Y–As/Te–Y 178 to 180°).", "Another structure of this formula, one from Alexandria in space group C2/m, lies 17 meV per atom below the crystal. That structure has a formation energy of −1.705 eV per atom and 27.5 Å³ per atom, and is listed with 12 atoms in its primitive cell. On its own mesh of k-points, that structure's gap is zero in r²SCAN+rVV10.", "The YTe in the mixture lies 35 meV per atom below a measured form, which is in space group Fm-3m (COD 9008769).", "No lower state came from starting with parallel or opposed spins."], "on_the_method": {"known_error": "On compounds with a large volume per atom in our tests, it missed measured formation enthalpies by 0.06 eV per atom and volumes by 1.7% on average. Its competing phases and elements may have used any of our builds. Put on one zero, their energies agreed within 0.13 meV per atom in nine of ten, but about one magnetic run in fifty ended in another state."}}, "run_times": {"relaxation_and_ground_state": ["The learned potential PET-MAD, first guess at the structure, which DFT may not use (6 atoms): 17 s on 4 vCPUs (AMD EPYC).", "r²SCAN+rVV10 single point, 7 runs (6 atoms): from 7 s (288 k-points, light settings) to 12 s (576 k-points) on 4 vCPUs (AMD EPYC), summing to 64 s.", "r²SCAN+rVV10 single point, 3 runs (12 atoms, 144 k-points, spin-polarised, light settings): 10 to 13 s each on 16 vCPUs (AMD EPYC), summing to 34 s.", "r²SCAN+rVV10 relaxation (6 atoms, 243 k-points, 5 steps): 10 s on 16 vCPUs (AMD EPYC).", "r²SCAN+rVV10 single point with band energies (6 atoms, 243 k-points, bands at 192 k-points): 6 s on 16 vCPUs (AMD EPYC).", "r²SCAN+rVV10 single point with density of states (6 atoms, 144 k-points, 1,152-point k-mesh for the density of states): 7 s on 4 vCPUs (AMD EPYC).", "r²SCAN+rVV10+SOC single point with density of states (6 atoms, 144 k-points, 1,152-point k-mesh for the density of states): 14 s on 16 vCPUs (AMD EPYC).", "Together these used 23 vCPU-minutes."]}}